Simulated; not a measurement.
{"formula": "Mn2TiTe6", "space_group": "C2/m", "property": "magnetic moments under pressure", "method": {"name": "r²SCAN+rVV10, from cells of slightly less and more volume with the shape and atoms relaxed, at 0 K", "program": "dft", "known_error": "In our tests of r²SCAN on three strongly magnetic metals, the net moment's fall with pressure was within 12% of the measured one in two of them, but three times too small in YFe₂, and in 29 crystals whose d ln m/d ln V was 1 or more, another meta-GGA found no magnetic order in half, and typically differed by a factor of two in the rest."}, "notes": ["Its molecules, chains or layers are only weakly bound to one another, so the modulus, and any slope per GPa, is rough.", "The values leave out spin–orbit coupling.", "The remaining notes are on the crystal's structure and ground state.", "r²SCAN+rVV10 can give a metal moments that are too large, or that the real one lacks, and can choose the wrong order."], "values": {"log_moment_slope_with_log_volume": 0.39, "hydrostatic_bulk_modulus_GPa": 27.0}, "structure": {"cell": {"a": 17.125, "b": 3.82, "c": 7.873, "beta": 106.31}, "sites": [["Mn", "4i", 0.3361, 0, 0.6719], ["Ti", "2a", 0, 0, 0], ["Te", "4i", 0.167, 0, 0.085], ["Te", "4i", 0.1715, 0, 0.5767], ["Te", "4i", 0.5008, 0, 0.7461]], "relaxed_in": "r²SCAN+rVV10", "starting_structure": "a guess, made by putting other elements into another crystal's structure, and relaxing or resizing it with learned potentials"}, "ground_state": {"method": "r²SCAN+rVV10", "program": "dft", "energy_above_hull_meV_per_atom": 29, "magnetic_order": "ferromagnetic"}, "notes_on_the_results": {"notes": ["With 2% less and more volume (steps of 0.02 in ln V), and the shape and atoms relaxed, in the same magnetic order, the pressure changes by +0.59 and −0.49 GPa, which is a bulk modulus of 27.0 GPa. Each 1% of volume changes a by 0.46%, b by 0.18% and c by 0.50%, and the angles too.", "The integral of the spin density's size, which is 1.02 μB per atom, changes by −0.80% when squeezed and by +0.75% when stretched, so d ln m/d ln V is 0.39. The net moment changes by +0.040 and −0.038 μB per formula unit."]}, "run_times": {"this_property": ["r²SCAN+rVV10 relaxation in a fixed cell, 9 runs (9 atoms, 405 k-points, spin-polarised): from 36 s (1 step) to 73 s (3 steps) on 16 vCPUs (AMD EPYC), summing to 8.3 min."]}}